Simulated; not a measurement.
{"property": "core-level binding energies and their shifts (XPS)", "molecule": "SbH3", "molecule_name": "antimony trihydride", "structure_from": "One conformer of a single free molecule, which r²SCAN+rVV10 in our DFT code relaxed from the learned potential OrbMol's. Some such vapours are largely dimers, and some of these compounds may never have been made.", "series": ["Core levels of the hydrides of group 15, as free molecules, changing the element", "Core levels of compounds of Sb, as free molecules, changing the ligands", "Core levels of the compounds MH3, as free molecules, changing the central atom M"], "definition": "A binding energy is the energy that takes one electron out of that atom's core shell, with the other electrons relaxed and the nuclei held, as in the main line of an X-ray photoelectron spectrum (XPS). It counts from the vacuum level. A shift is this line less the other, so that a positive one is a higher binding energy. Its initial-state part is the change in the depth of the shell's Kohn–Sham level without a hole, and its final-state part is the rest, which is negative where the hole is better screened. Satellites, multiplets and vibrations are left out.", "method": "Plane-wave PAW DFT in VASP 6.6.1, in r²SCAN, HSE06, RPBE and PBEsol, all on that one structure, with a cutoff of 450 eV, real-space projectors, Gaussian smearing of 0.05 eV and a cube 13 Å wide, with the Coulomb kernel cut off. The PAW files are Sb_d_GW and H. Each energy is the difference of two self-consistent total energies, with and without the hole (ΔSCF). The hole is spherical and has no spin, and the rest of the core is frozen. The runs have no spin. The electron leaves the molecule. With a hole the bands' fillings are held, with few or no empty bands, so VASP's warnings of too few bands and of their order are expected. The energy is minimised until a step gains under 3 meV, or for at most 40 steps (twice, if those still gain over 30), in PBEsol from the ground state's orbitals, and then in each other functional from the last one's. That aims at the state which grows out of the ground state, though where the hole pulls an empty level down, electrons can drift into it. Charges are Bader's, from critic2, and count the hole's own. They're only a rough guide to a shift, since a hole makes its atom's basin swell, and the border between two atoms of one element moves easily.", "scale": "The calculation gives only differences, so each functional is made to match one measured line of each element, which no shift depends on: Sb 3d5/2 at 528.2 eV from the Fermi level in antimony (as given by the X-Ray Data Booklet), with HSE06 made to match r²SCAN on SbH3 gas instead. ", "known_errors": "Our lab check was on free molecules. r²SCAN missed 90 measured shifts between two gases or two atoms of one by 0.14 eV on average, or 7% of their mean size (HSE06 by 0.16 eV, RPBE by 0.21 eV and PBEsol by 0.17 eV), and by 0.8 at most, and had the right sign in 86 of the 86 of 0.2 eV or more. That met our own marks. It didn't cover all of this molecule's elements. The scale of Sb is set in a metallic crystal, and carries over to other materials less well. On such scales r²SCAN's binding energies of gases were off from measurements by -0.1 to +0.1 eV for Sn, -1.2 to -0.3 eV for Ti, -1.1 to -0.3 eV for Cr, +0.3 to +0.4 eV for Fe and +0.2 to +0.9 eV for Co (at most 0.3%), and no other element was tested. A distance between such a line and another element's has that error too, and shifts between like compounds should be surer. On the molecules by which we chose the PAW files, r²SCAN's shifts differed on average from those of all-electron PySCF, whose whole core relaxes, by 0.01 eV for Sb (0%; 3 molecules; 0.03 eV in the final-state part alone). A line also depends on its structure: bonds 0.02 Å shorter moved one molecule's Hf 4f by 0.22 eV.", "second_code": "PySCF's runs here only serve as the reference for other gases' shifts.", "lines": [{"line": "Sb 3d5/2", "atom": "Sb1", "which_is": "Sb bonded to 3 H", "atoms_like_it_with_itself": 1, "bond_lengths_ang": {"H": [1.71, 1.71, 1.71]}, "binding_energy_eV": {"r²SCAN": 535.54, "HSE06": 535.54, "RPBE": 535.51, "PBEsol": 535.55}, "in_r²SCAN": {"bader_charge_without_and_with_the_hole_e": [0.92, 1.24]}}], "structure": {"about": "In Å. The atoms with lines are numbered.", "atoms": ["Sb1 0.00 0.00 0.00", "H 0.04 -1.45 -0.91", "H -1.70 0.06 -0.11", "H 0.15 0.94 -1.42"]}, "run_times": ["a molecule's ground state and core hole in PySCF, in r²SCAN (4 atoms): 35 s on 16 vCPUs (Intel Xeon)."]}